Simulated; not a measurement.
{"formula": "SrSe", "space_group": "Fm-3m", "property": "relaxed structure and ground state", "method": {"name": "SCAN", "program": "VASP 6.6.1", "in_general": "The crystal is relaxed with density functional theory in VASP, a plane-wave PAW code, using SCAN, a meta-GGA functional, with spin. DFT starts from a learned potential's guess (PET-MAD or PET-OMat) where that lies near the starting structure, and from the starting structure too where the guess goes far. A few collinear magnetic orders are tried wherever a moment survives, and the relaxation keeps the starting symmetry unless such an order lowers it. All this is at 0 K, for perfectly ordered crystals, without zero-point energy, spin–orbit coupling, a Hubbard U or long-range dispersion forces. VASP gives the energies, forces and stresses, and our own optimiser moves the atoms and the cell, with the stress corrected for the finite cutoff."}, "structure": {"cell": {"a": 6.242}, "sites": [["Sr", "4a", 0, 0, 0], ["Se", "4b", 0.5, 0.5, 0.5]], "relaxed_in": "SCAN", "starting_structure": "a measured one from the Crystallography Open Database", "before_relaxation": {"space_group": "Fm-3m", "cell": {"a": 6.23}, "sites": [["Sr", "4a", 0, 0, 0], ["Se", "4b", 0.5, 0.5, 0.5]]}}, "values": {"volume_Å3_per_atom": 30.4, "density_g_per_cm3": 4.55, "formation_energy_eV_per_atom": -2.315, "band_gap_eV": 2.64, "least_direct_gap_eV": 3.22, "magnetic_order": "none"}, "measured": ["Measured at an unlisted temperature: a = 6.230 Å (Wyckoff, Crystal Structures, volume 1, 1963; COD 9008729). The relaxed volume is 0.6% larger."], "notes_on_the_results": {"notes": ["Relaxed SrSe: space group Fm-3m, 2 atoms in the primitive cell, 30.40 Å³ per atom, 4.55 g/cm³", "Neighbours: Sr has 6 Se at 3.12 Å [SrSe₆ octahedron]. Se has 6 Sr at 3.12 Å.", "Formation energy: −2.315 eV per atom, from fcc Sr (space group Fm-3m, ferromagnetic in SCAN, unlike the real metal) and trigonal Se (space group P3_121).", "Magnetism: no moments survive from a start with parallel spins.", "Band gap (SCAN): 2.64 eV, indirect, from Γ to X. The least direct gap is 3.22 eV, at X."]}, "run_times": {"this_calculation": ["VASP, SCAN single point, 2 runs (2 atoms): 22 s (4×4×4 k-mesh, spin-polarised, light settings) and 78 s (7×7×7 k-mesh) on 4 vCPUs.", "The learned potential PET-OMat, finite-difference Hessian to precondition DFT's relaxation (2 atoms): 10 s on 4 vCPUs (AMD EPYC).", "VASP, SCAN relaxation (2 atoms, 4×4×4 k-mesh, 3 steps): 50 s on 4 vCPUs (Intel Xeon).", "VASP, SCAN single point with band energies (2 atoms, 5×5×5 k-mesh, bands at 52 k-points): 1.8 min on 4 vCPUs (AMD EPYC).", "Together these used 18 vCPU-minutes."]}}